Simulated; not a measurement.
{"formula": "Fe4O5F3", "space_group": "P-1", "property": "orbital make-up of the electronic states", "method": {"name": "r²SCAN+U (U = 2.5 eV on Fe), with Löwdin's projections of the states", "program": "our DFT code", "known_error": "In our tests on eleven compounds of Cr to Ni, VASP's U, which acts on other orbitals than our DFT code's, gave the d states 1 to 9 points more of the valence edge, in one made the lowest empty state another band's, and moved the d states' centre up by up to 0.4 eV and the anion's p down by up to 0.6 in the five where those were compared, while another choice of orbitals often changes a share by 10 to 60% of itself."}, "notes": ["Our DFT code projects the states on free atoms' orbitals, made orthogonal by Löwdin's method, and our own script averages over energy, so counts and shares are approximate.", "A shell's centre is the mean energy of the middle 80% of its filled states, over all its element's atoms, and its marks are the means around their 10% and 90% points. Its count includes its share of the bonds, so a formally empty shell has one too.", "What a shell has below the lowest energy that is counted, as in the 2s bands of N, O and F, is left out, so its count can be short.", "Energies are from the valence-band top, and states are counted down to −12 eV. A shell may have gaps between its marks, so its centre is a mean and needn't be a level. Weight in a distant band can pull a mark far out, and the centre too.", "The U lowers the filled states of the shell that it acts on and raises the empty ones, so these figures depend on its size.", "The shares of the highest filled and the lowest empty state are means over any states that are degenerate with them. Those within 0.3 eV can differ, since a flatter band nearby can outweigh that state.", "The rest of the states lies in shells that aren't named, such as most elements' outer s, or in no orbital, as between the atoms. Most metals' empty p shells aren't projected on, so their neighbours' counts and shares take in part of that weight.", "The remaining notes are on the crystal's structure and ground state.", "In our tests on oxides, the gap in r²SCAN with a U missed measured ones by 0.5 eV on average, and was about as often too wide as too narrow.", "r²SCAN+U can choose the wrong magnetic order, or give one to a crystal that really has none."], "caution": "The crystal's structure or ground state is in some doubt; see the notes after the results.", "values": {"filled_shells": {"Fe 3d": {"electrons_per_atom": 5.6, "centre_eV": -5.85, "lower_mark_eV": -7.5, "upper_mark_eV": -2.0}, "O 2p": {"electrons_per_atom": 5.1, "centre_eV": -2.68, "lower_mark_eV": -6.1, "upper_mark_eV": -0.7}, "F 2p": {"electrons_per_atom": 5.7, "centre_eV": -4.81, "lower_mark_eV": -7.1, "upper_mark_eV": -2.7}}, "shares_within_0.3_eV_of_the_valence_band_top_percent": {"O 2p": 72, "Fe 3d": 22, "F 2p": 3, "the rest": 3}, "shares_within_0.3_eV_of_the_conduction_band_bottom_percent": {"O 2p": 60, "Fe 3d": 30, "F 2p": 3, "the rest": 6}, "shares_of_the_highest_filled_state_percent": {"O 2p": 74, "Fe 3d": 22, "F 2p": 2, "the rest": 3}, "shares_of_the_lowest_empty_state_percent": {"O 2p": 62, "Fe 3d": 30, "F 2p": 2, "the rest": 6}, "other_spins_edge_below_the_valence_band_top_eV": 0.12, "other_spins_edge_above_the_conduction_band_bottom_eV": 1.26, "top_and_bottom_have_opposite_spins": true}, "structure": {"cell": {"a": 4.626, "b": 5.495, "c": 10.158, "alpha": 95.54, "beta": 90.14, "gamma": 91.53}, "sites": [["Fe", "1a", 0, 0, 0], ["Fe", "1e", 0.5, 0.5, 0], ["Fe", "1f", 0.5, 0, 0.5], ["Fe", "1g", 0, 0.5, 0.5], ["Fe", "2i", 0.0271, 0.2538, 0.7394], ["Fe", "2i", 0.4349, 0.772, 0.7546], ["O", "2i", 0.1899, 0.532, 0.6627], ["O", "2i", 0.1884, 0.261, 0.925], ["O", "2i", 0.1954, 0.755, 0.43], ["O", "2i", 0.2872, 0.7751, 0.9303], ["O", "2i", 0.3045, 0.0369, 0.6712], ["F", "2i", 0.2077, 0.0267, 0.1809], ["F", "2i", 0.3003, 0.2611, 0.415], ["F", "2i", 0.3156, 0.5161, 0.1788]], "relaxed_in": "r²SCAN+U (U = 2.5 eV on Fe)", "starting_structure": "a calculated one from the Materials Project"}, "ground_state": {"method": "r²SCAN+U", "program": "our DFT code", "energy_above_hull_meV_per_atom": 83, "magnetic_order": "ferrimagnetic"}, "notes_on_the_results": {"notes": ["The remaining notes are on the crystal's structure and ground state.", "Another structure of this formula, one from the Materials Project in space group Amm2, lies 18 meV per atom below the crystal.", "The electrons with a U may settle in several states, and this is the lowest that a search found in this cell."]}, "run_times": {"this_property": ["Our DFT code, r²SCAN+U single point with density of states (24 atoms, 126 k-points, 720-point k-mesh for the density of states, spin-polarised): 13 min on 16 vCPUs (Intel Xeon)."]}}